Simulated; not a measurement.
{"formula": "ZrGeSe3S", "space_group": "Cmc2_1", "property": "lattice thermal conductivity", "of": {"temperature_K": 300}, "method": {"name": "the phonons' Boltzmann equation with three-phonon, four-phonon and isotope scattering, and wave-like tunnelling between branches, on forces from r²SCAN+rVV10", "program": "The DFT code, phono3py 4.13 and FourPhonon 1.3, with our own scripts for the force constants", "known_error": "In our test of r²SCAN+rVV10 near 300 K on 14 crystals of layers or chains, and none of molecules, it was typically a factor of 1.4 from the measured value, and mostly too high."}, "notes": ["Se and S are ordered here on sites with like surroundings, over which a real sample may mix them at random. The conductivity is the ordered model's. Scattering by disorder is left out, so the disordered alloy's may be several times lower, above all where it mixes unlike masses.", "The conductivity is a mean over directions, for the perfect lattice as it is at 0 K, whether or not that survives to this temperature.", "The force constants were fitted to the forces in 118 randomly displaced supercells, with Born charges found by perturbation theory with r²SCAN.", "Across weak bonds the value is the least sure: in three layered crystals, other random supercells moved it by 11 to 24%, and the ratio of the best direction to the worst by up to 37%.", "The strongest bonds set the cubic forces' share, which says little of a loosely held atom.", "The carriers' medians are weighted by the heat that each mode carries, and that of the free path needn't be the product of the other two. These medians follow whichever modes still carry the heat, so more scattering can raise them.", "The carriers' speed along a direction is only its part that way, and the figures that name no direction are of the mean.", "Branches are counted from the lowest at each wavevector.", "The phonons' mesh has 850 wavevectors, and a listed mode's share of the heat is that of all its equivalent wavevectors together. The modes nearest Γ also stand for the longer waves that the mesh misses, so their shares, and those of the lowest frequencies, depend on the mesh.", "Tunnelling between branches is in the conductivity, and is left out of the shares of the heat and of the medians.", "The grains' walls are taken to scatter every phonon. The values by axis within one grain include tunnelling.", "An element's sites are numbered in the order in which the structure lists them.", "Wavevectors q are in the reciprocal axes of the conventional cell."], "caution": "The crystal's structure or ground state is in some doubt; see the notes after the results.", "values": {"conductivity_W_per_m_K": 7.3, "conductivity_by_axis_W_per_m_K": {"a": 16, "b": 1.4, "c": 4.0}, "isotopically_pure_conductivity_W_per_m_K": 7.6, "conductivity_in_100_nm_grains_W_per_m_K": 4.4, "conductivity_by_axis_within_one_100_nm_grain_W_per_m_K": {"a": 10, "b": 0.57, "c": 2.3}, "frequency_below_which_heat_is_carried_in_100_nm_grains_cm-1": {"50%": 62, "90%": 125}, "percent_of_heat_by_the_lowest_three_branches_in_100_nm_grains": 46, "lattice_thermal_diffusivity_mm2_per_s": 4.5, "isochoric_heat_capacity_MJ_per_m3_K": 1.61, "heat_carriers": {"median_free_path_nm": 50, "median_speed_km_per_s": 2.1, "median_lifetime_ps": 22, "percent_of_heat_capacity_that_carries_half_the_heat": 2.2}, "heat_carriers_along_the_best_direction": {"median_speed_km_per_s": 2.0, "median_lifetime_ps": 20, "percent_of_heat_capacity_that_carries_half_the_heat": 2.1}, "heat_carriers_along_the_worst_direction": {"median_speed_km_per_s": 1.2, "median_lifetime_ps": 81, "percent_of_heat_capacity_that_carries_half_the_heat": 0.11}, "frequency_below_which_heat_is_carried_cm-1": {"50%": 51, "90%": 106}, "percent_of_heat_by_frequency_cm-1": {"0 to 20": 12, "20 to 40": 29, "40 to 60": 22, "60 to 80": 14, "80 to 100": 11, "100 to 120": 5, "120 to 140": 2, "140 to 160": 2, "over 160": 3}, "percent_of_heat_by_branch": {"1": 18, "2": 20, "3": 22, "4": 8, "5": 6, "6": 5, "7 to 36": 21}, "modes_that_carry_the_most_heat": [{"branch": 3, "at": "q = (1/17, 1/5, 0)", "equivalent_wavevectors": 4, "frequency_cm-1": 28, "speed_km_per_s": 4.5, "lifetime_ps": 86, "percent_of_heat": 2.6}, {"branch": 3, "at": "q = (1/17, 0, 0)", "equivalent_wavevectors": 2, "frequency_cm-1": 26, "speed_km_per_s": 4.8, "lifetime_ps": 120, "percent_of_heat": 2.4}, {"branch": 3, "at": "q = (1/17, 1/5, 1/5)", "equivalent_wavevectors": 8, "frequency_cm-1": 34, "speed_km_per_s": 3.9, "lifetime_ps": 49, "percent_of_heat": 2.2}, {"branch": 3, "at": "q = (1/17, 0, 1/5)", "equivalent_wavevectors": 4, "frequency_cm-1": 33, "speed_km_per_s": 4.1, "lifetime_ps": 70, "percent_of_heat": 2.0}, {"branch": 2, "at": "q = (1/17, 0, 0)", "equivalent_wavevectors": 2, "frequency_cm-1": 12, "speed_km_per_s": 2.3, "lifetime_ps": 300, "percent_of_heat": 1.5}, {"branch": 2, "at": "q = (0, 0, 1/5)", "equivalent_wavevectors": 2, "frequency_cm-1": 15, "speed_km_per_s": 2.3, "lifetime_ps": 240, "percent_of_heat": 1.4}, {"branch": 3, "at": "q = (0, 1/5, 0)", "equivalent_wavevectors": 2, "frequency_cm-1": 11, "speed_km_per_s": 2.5, "lifetime_ps": 310, "percent_of_heat": 1.3}, {"branch": 4, "at": "q = (2/17, 1/5, 1/5)", "equivalent_wavevectors": 8, "frequency_cm-1": 55, "speed_km_per_s": 4.0, "lifetime_ps": 32, "percent_of_heat": 1.3}], "heat_capacity_weighted_anharmonic_linewidth_percent_of_frequency": 0.87, "cubic_forces_at_classical_thermal_displacements_percent_of_harmonic": 17, "four_phonon_percent_of_heat_carrying_phonons_scattering": 6, "tunnelling_percent_of_conductivity": 1}, "structure": {"cell": {"a": 3.7, "b": 14.892, "c": 10.46}, "sites": [["Zr", "4a", 0, 0.1506, 0], ["Ge", "4a", 0, 0.2769, 0.2042], ["Se", "4a", 0, 0.1158, 0.7324], ["Se", "4a", 0, 0.2228, 0.4255], ["Se", "4a", 0, 0.4842, 0.4804], ["S", "4a", 0, 0.4042, 0.6603]], "relaxed_in": "r²SCAN+rVV10", "starting_structure": "a calculated one from the Open Quantum Materials Database"}, "ground_state": {"method": "r²SCAN+rVV10", "program": "dft", "energy_above_hull_meV_per_atom": 52, "magnetic_order": "none"}, "notes_on_the_results": {"notes": ["The conductivity would be 7% higher without four-phonon scattering, and 8% lower in the relaxation-time approximation.", "Our own correction for the longest sound waves, which phono3py's mesh samples poorly, gives 9% of the conductivity.", "By the fitted force constants, the lowest optical mode at Γ is 45 cm⁻¹, with 53% of its kinetic energy on Se (22% on Se3 and 16% on Se1), 23% on Ge and 14% on S; and the lowest mode of the waves that double the cell, at q = (0, 0, 1/2), is 27 cm⁻¹, with 56% of its kinetic energy on Se (25% on Se3 and 19% on Se1), 18% on Zr, 15% on Ge and 10% on S. Under 40 cm⁻¹ the fit can be off by tens of cm⁻¹, and can hide a weak instability. A mode can be low because its atoms are heavy, so these shares needn't show which atom is held most loosely.", "A separate calculation of its harmonic spectrum, by frozen waves, found no imaginary mode at its own wavevectors.", "The remaining notes are on the crystal's structure and ground state.", "At its size, the gap in r²SCAN+rVV10 is typically 20 to 40% too narrow, by our tests, and can be under half the real one."]}, "run_times": {"this_property": ["Drawing of randomly displaced supercells: 1 s on 4 vCPUs (Intel Xeon).", "r²SCAN+rVV10 single point, 122 runs: from 6 s (36 atoms, 2×2×2 k-mesh) to 69 s (60 atoms, 2×2×2 k-mesh) on 16 vCPUs, summing to 38 min.", "r²SCAN DFPT permittivity and Born charges with their ground state (12 atoms, 96 k-points, 324-point k-mesh for the density and further k-points of its own for the field's response): 1.8 min on 16 vCPUs (AMD EPYC).", "phono3py and FourPhonon, phonon Boltzmann transport with three-phonon scattering and randomly sampled four-phonon processes, after a fit of force constants to given forces (12 atoms, 850 three-phonon q-points): 5.5 min on 16 vCPUs (Intel Xeon).", "Together these used 12 vCPU-hours."]}}